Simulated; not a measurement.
{"formula": "NbVAl", "space_group": "Imma", "property": "relaxed structure and formation energy", "method": {"name": "r²SCAN", "program": "dft", "known_error": "On magnetic metals in our tests, it missed measured formation enthalpies by 0.08 eV per atom and volumes by 2% on average. Its competing phases and elements may have used any of our builds. Put on one zero, their energies agreed within 0.13 meV per atom in nine of ten, but about one magnetic run in fifty ended in another state."}, "notes": ["A learned potential took the relaxation's first steps, and DFT finished it. No distortion of lower symmetry was looked for, except any that an order of spins or orbitals brings, so the crystal may be unstable against one.", "The hull is built from a list of measured and predicted phases of these elements, in the same method. Most of those were relaxed by a learned potential and then loosely by DFT, which in a few left the potential's cell as it was.", "In our tests the cohesive energies of 22 transition metals missed by 0.4 eV per atom on average, and a compound carries its elements' errors in proportion.", "The states at the Fermi level are averaged over about 0.1 eV.", "The formation energy is relative to bcc Nb, bcc V and fcc Al.", "Our list of phases has no other structure of this formula, so none was compared."], "caution": "Some of these results are doubtful; see the notes after them.", "structure": {"cell": {"a": 4.91, "b": 5.168, "c": 7.401}, "sites": [["Nb", "4e", 0, 0.25, 0.6307], ["V", "4c", 0.25, 0.25, 0.25], ["Al", "4a", 0, 0, 0]], "relaxed_in": "r²SCAN", "before_relaxation": {"source": "a calculated one from the Alexandria database", "space_group": "Imma", "cell": {"a": 4.909, "b": 5.196, "c": 7.404}, "sites": [["Nb", "4e", 0, 0.25, 0.6298], ["V", "4c", 0.25, 0.25, 0.25], ["Al", "4a", 0, 0, 0]]}}, "values": {"formation_energy_eV_per_atom": -0.25, "energy_above_hull_meV_per_atom": 107, "cohesive_energy_eV_per_atom": 5.15, "band_gap_eV": 0.0, "states_at_fermi_level_per_eV_per_atom": 0.72, "unenhanced_sommerfeld_coefficient_mJ_per_K2_per_mol_of_atoms": 1.69, "density_g_per_cm3": 6.04, "volume_Å3_per_atom": 15.65, "magnetic_order": "antiferromagnetic", "kind_of_order_is_decided_in_this_method": true, "net_moment_μB_per_formula_unit": 0.0, "dimensions_of_bonding": 3, "is_polar": false, "nearest_neighbours_Å": {"V–V": 2.46, "V–Al": 2.57, "Nb–Al": 2.94}, "neighbours": {"Nb": "6 Al (4 at 2.94 and 2 at 3.02 Å), 6 V (4 at 2.99 and 2 at 3.07 Å) and 4 Nb (2 at 3.02 and 2 at 3.23 Å)", "V": "2 V at 2.46 Å, 4 Al at 2.57 Å and 6 Nb (4 at 2.99 and 2 at 3.07 Å) [icosahedron]", "Al": "4 V at 2.57 Å, 2 Al at 2.58 Å and 6 Nb (4 at 2.94 and 2 at 3.02 Å) [icosahedron]"}, "lowest_mixture_of_other_formulas": [{"formula": "NbV2Al", "space_group": "Fm-3m", "share_of_atoms": 0.667, "formation_energy_eV_per_atom": -0.335, "structure_is_by_analogy": true}, {"formula": "Nb2Al", "space_group": "P4_2/mnm", "share_of_atoms": 0.2, "formation_energy_eV_per_atom": -0.349, "structure_is_from": "the Materials Project"}, {"formula": "NbAl3", "space_group": "I4/mmm", "share_of_atoms": 0.133, "formation_energy_eV_per_atom": -0.481, "structure_is_from": "the Materials Project"}], "energy_above_that_mixture_meV_per_atom": 107}, "notes_on_the_results": {"notes": ["Only some starts reach its moments, and DFT often gives such a metal moments that the real one lacks, so this one's may not be real."]}, "run_times": {"relaxation_and_ground_state": ["The learned potential PET-OMat, first guess at the structure, which DFT may not use (6 atoms): 10 s on 4 vCPUs (AMD EPYC).", "r²SCAN single point, 10 runs (6 atoms): from 5 s (8×8×8 k-mesh, light settings) to 28 s (8×8×8 k-mesh, spin-polarised, light settings) on 4 vCPUs (AMD EPYC), summing to 2.1 min.", "r²SCAN single point, 9 runs (12 atoms, spin-polarised): from 8 s (256 k-points, light settings) to 25 s (500 k-points) on 16 vCPUs (AMD EPYC), summing to 1.9 min.", "r²SCAN relaxation, 2 runs (6 atoms, 384 k-points, 5 steps): 13 to 15 s each on 4 vCPUs (AMD EPYC).", "r²SCAN relaxation (12 atoms, 192 k-points, spin-polarised, 5 steps): 18 s on 16 vCPUs (AMD EPYC).", "r²SCAN single point with band energies (12 atoms, 500 k-points, bands at 215 k-points, spin-polarised): 31 s on 16 vCPUs (AMD EPYC).", "Together these used 54 vCPU-minutes."]}}